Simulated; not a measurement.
{"formula": "Rb2MnO3", "space_group": "Cmcm", "property": "band gap", "method": {"name": "HSE06, without phonons or spin–orbit coupling", "program": "dft", "known_error": "In our tests on 44 magnetic insulators of 3d metals, HSE06 missed the measured gap, mostly an edge of absorption, by 0.7 eV on average, and was usually too wide."}, "notes": ["HSE06's band edges were sought on its k-mesh, at points where the ground state's bands lie at or near their edges, and where its own levels pointed to a narrower gap. So a place that symmetry doesn't fix is usually taken from those bands, and is only rough.", "Excitations within a partly filled d shell can absorb light far below this gap.", "Coordinates of k are in the reciprocal axes of the conventional cell.", "The remaining notes are on the crystal's structure and ground state.", "r²SCAN+U can choose the wrong magnetic order, or give one to a crystal that really has none."], "values": {"band_gap_eV": 2.79, "gap_type": "indirect", "valence_top_at": "near k = (0, 0.33, 0)", "conduction_bottom_at": "near k = (0, 0.74, 0)", "least_direct_gap_eV": 2.83, "least_direct_gap_at": "near k = (0.04, 0.53, 0)", "sizes_of_the_largest_moments_within_atomic_spheres_μB": {"Mn": 2.45}}, "structure": {"cell": {"a": 10.313, "b": 7.196, "c": 5.425}, "sites": [["Rb", "8g", 0.1621, 0.1481, 0.25], ["Mn", "4c", 0, 0.5642, 0.25], ["O", "4c", 0, 0.8085, 0.25], ["O", "8e", 0.3799, 0, 0]], "relaxed_in": "r²SCAN+U (U = 1.7 eV on Mn)", "starting_structure": "a calculated one from the Alexandria database"}, "ground_state": {"method": "r²SCAN+U", "program": "dft", "energy_above_hull_meV_per_atom": 39, "band_gap_eV": 1.55, "magnetic_order": "antiferromagnetic"}, "run_times": {"this_property": ["HSE06 single point with band energies (12 atoms, 36 k-points, bands at 7 k-points, spin-polarised): 29 s on 16 vCPUs (AMD EPYC)."]}}